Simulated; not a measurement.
{"formula": "WRuRhPt", "space_group": "Pmmm", "property": "Mössbauer parameters", "of": {"nucleus": "99Ru"}, "method": {"name": "r²SCAN", "program": "dft", "known_error": "In our tests its isomer shifts missed 11 measured ones by 0.06 mm/s on average, of a range of 1.9."}, "notes": ["The parameters are for atoms at rest. Velocities are for the γ ray of 89.4 keV. The coupling is eQVzz, for the excited level's tabulated quadrupole moment Q of +231 mb (Stone, IAEA, INDC(NDS)-0833, 2021).", "The isomer shift is against Ru metal, from the density at the nucleus by a straight line that is fitted to the measured shifts of 11 sites. Four of those are complex ions, which we calculated in salts of our own choice. We haven't compared this nucleus's calculated couplings with measured ones.", "Spin–orbit coupling is left out, which can move the gradients at and beside W and Pt. In our tests it moved some heavy elements' by next to nothing, and Bi's in Bi₂Se₃ by over half.", "Where the asymmetry is near 1, the signs and Vzz's axis say little."], "structure": {"cell": {"a": 3.777, "b": 3.848, "c": 3.964}, "sites": [["W", "1a", 0, 0, 0], ["Ru", "1f", 0.5, 0.5, 0], ["Rh", "1d", 0.5, 0, 0.5], ["Pt", "1g", 0, 0.5, 0.5]], "relaxed_in": "r²SCAN", "starting_structure": "a calculated one from the Alexandria database"}, "values": {"sites": {"Ru": {"isomer_shift_mm_per_s": -0.17, "quadrupole_coupling_mm_per_s": -0.09, "Vzz_1e21_V_per_m2": -1.2, "asymmetry": 0.97, "Vzz_axis": "along c"}}}, "ground_state": {"method": "r²SCAN", "program": "dft", "energy_above_hull_meV_per_atom": 78, "magnetic_order": "none"}, "notes_on_the_results": {"notes": ["By Löwdin's projections, Ru's d orbitals hold 7.31 electrons, and dxy + dx²−y² − (dxz + dyz)/2 − dz² is +0.02, with z along the axis of Vzz. These counts move charge from anions to cations, so they compare only between sites with like neighbours, and to about 0.03 electron. A positive imbalance makes Vzz more positive, but uneven p orbitals, which aren't counted, often outweigh it."]}, "run_times": {"this_property": ["r²SCAN single point with electric field gradients, 2 runs (4 atoms): 19 s (6,720 k-points) and 36 s (16,800 k-points) on 16 vCPUs (Intel Xeon).", "r²SCAN single point (4 atoms, 3,718 k-points): 71 s on 4 vCPUs (Intel Xeon).", "Together these used 19 vCPU-minutes."]}}